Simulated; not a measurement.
{"formula": "Ba2Ag2SeS2", "space_group": "C2/m", "property": "infrared spectrum", "method": {"name": "r²SCAN+rVV10, from the harmonic vibrations at Γ and the Born charges, with the response to a field in r²SCAN", "program": "dft", "known_error": "In our tests of r²SCAN on 200 measured infrared and Raman lines of 41 crystals, half of the frequencies were within 1.6% and nine in ten within 7%, soft ones worst, but no intensity was compared with a measurement."}, "notes": ["By symmetry, the optical modes are 6Ag + 3Bg, seen in Raman spectra alone; and 3Au + 6Bu, seen in infrared spectra alone.", "Only a few kinds of bond are examined in naming a mode's motion, so it may also stretch others.", "The lines are at their harmonic, transverse frequencies. Stability away from Γ wasn't calculated. Intensities are areas, averaged over directions and for a mole of the formula as it's written. A relative one has the largest as 100, and is null where symmetry forbids the line. Brackets give the direction of the field that is absorbed. Only the main shares of the kinetic energy are given.", "The remaining notes are on the crystal's structure and ground state.", "r²SCAN+rVV10 puts Cu's and Ag's filled d levels too high, so such a compound's gap is typically 0.6 to 1.1 eV too narrow, and can close."], "caution": "Some of these results are doubtful; see the notes after them.", "values": {"infrared_active_lines": 9, "strongest_line_cm-1": 144, "its_intensity_km_per_mol": 491, "total_intensity_km_per_mol": 1761, "highest_polar_longitudinal_frequency_cm-1": 277, "lines": [{"frequency_cm-1": 53, "symmetry": "Bg", "relative_intensity": null, "raman_active": true, "kinetic_energy": "Ag 86%"}, {"frequency_cm-1": 60, "symmetry": "Bu (⊥ b)", "relative_intensity": 0, "raman_active": false, "kinetic_energy": "Ag 54%, Ba 38%"}, {"frequency_cm-1": 63, "symmetry": "Au (∥ b)", "relative_intensity": 2, "raman_active": false, "kinetic_energy": "Ag 52%, Ba 31%"}, {"frequency_cm-1": 64, "symmetry": "Ag", "relative_intensity": null, "raman_active": true, "kinetic_energy": "Ba 51%, Ag 41%"}, {"frequency_cm-1": 76, "symmetry": "Bu (⊥ b)", "relative_intensity": 3, "raman_active": false, "kinetic_energy": "Ag 51%, Ba 26%, Se 23%"}, {"frequency_cm-1": 78, "symmetry": "Ag", "relative_intensity": null, "raman_active": true, "kinetic_energy": "Ag 80%, Ba 18%"}, {"frequency_cm-1": 84, "symmetry": "Bg", "relative_intensity": null, "raman_active": true, "kinetic_energy": "Ba 98%"}, {"frequency_cm-1": 86, "symmetry": "Ag", "relative_intensity": null, "raman_active": true, "kinetic_energy": "Ag 56%, Ba 40%"}, {"frequency_cm-1": 118, "symmetry": "Ag", "relative_intensity": null, "raman_active": true, "kinetic_energy": "Ba 80%, Ag 20%"}, {"frequency_cm-1": 125, "symmetry": "Bu (⊥ b)", "relative_intensity": 26, "raman_active": false, "kinetic_energy": "Se 62%, Ag 21%", "motion": "stretches Ag–Se"}, {"frequency_cm-1": 136, "symmetry": "Au (∥ b)", "relative_intensity": 31, "raman_active": false, "kinetic_energy": "Se 75%, Ba 25%"}, {"frequency_cm-1": 144, "symmetry": "Bu (⊥ b)", "relative_intensity": 100, "raman_active": false, "kinetic_energy": "Se 40%, S 33%, Ba 23%"}, {"frequency_cm-1": 175, "symmetry": "Bu (⊥ b)", "relative_intensity": 34, "raman_active": false, "kinetic_energy": "S 61%, Se 34%"}, {"frequency_cm-1": 176, "symmetry": "Ag", "relative_intensity": null, "raman_active": true, "kinetic_energy": "S 94%"}, {"frequency_cm-1": 208, "symmetry": "Bu (⊥ b)", "relative_intensity": 65, "raman_active": false, "kinetic_energy": "S 77%"}, {"frequency_cm-1": 213, "symmetry": "Ag", "relative_intensity": null, "raman_active": true, "kinetic_energy": "S 92%"}, {"frequency_cm-1": 234, "symmetry": "Au (∥ b)", "relative_intensity": 99, "raman_active": false, "kinetic_energy": "S 85%", "motion": "stretches Ag–S"}, {"frequency_cm-1": 240, "symmetry": "Bg", "relative_intensity": null, "raman_active": true, "kinetic_energy": "S 87%", "motion": "stretches Ag–S"}]}, "structure": {"cell": {"a": 14.774, "b": 4.441, "c": 6.268, "beta": 107.67}, "sites": [["Ag", "4i", 0.0912, 0, 0.6856], ["Ba", "4i", 0.3402, 0, 0.8073], ["Se", "2a", 0, 0, 0], ["S", "4i", 0.3249, 0, 0.3039]], "relaxed_in": "r²SCAN+rVV10", "starting_structure": "a calculated one from the Alexandria database"}, "ground_state": {"method": "r²SCAN+rVV10", "program": "dft", "energy_above_hull_meV_per_atom": 53, "magnetic_order": "none"}, "notes_on_the_results": {"notes": ["The second strongest line, at 234 cm⁻¹, is 99% as strong as the strongest, so a small error could make them change places.", "The Born charges, as means over directions and each element's atoms, are 1.06 for Ag, 2.67 for Ba, −2.40 for Se and −2.53 for S. A line's dipole needn't follow from the mean Born charges, since their principal values run from 0.50 to 1.36 for Ag."]}, "run_times": {"this_property": ["r²SCAN+rVV10 finite-difference Γ-point phonons with their ground state (7 atoms, 80 k-points): 37 s on 16 vCPUs (AMD EPYC).", "r²SCAN DFPT permittivity and Born charges with their ground state (7 atoms, 80 k-points, further k-points of its own for the field's response): 32 s on 16 vCPUs (AMD EPYC).", "Together these used 18 vCPU-minutes."]}}